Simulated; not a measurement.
{"formula": "GeV(BO3)2", "space_group": "R-3", "property": "relaxed structure and formation energy", "method": {"name": "r²SCAN+U (U = 1 eV on V)", "program": "dft", "known_error": "On oxides and halides with a U in our tests, it missed measured formation enthalpies by 0.03 eV per atom and volumes by 1% on average. Its competing phases and elements may have used any of our builds. Put on one zero, their energies agreed within 0.13 meV per atom in nine of ten, but about one magnetic run in fifty ended in another state."}, "notes": ["A learned potential took the relaxation's first steps, and DFT finished it. No distortion of lower symmetry was looked for, except any that an order of spins or orbitals brings, so the crystal may be unstable against one.", "The hull is built from a list of measured and predicted phases of these elements, in the same method. Most of those were relaxed by a learned potential and then loosely by DFT, which in a few left the potential's cell as it was.", "The energies of the metals with a U, and of O₂, F₂ and Cl₂, each have a shift that is fitted to measured formation enthalpies.", "Our list of phases has no other structure of this formula, so none was compared.", "Its gap is called direct or indirect in the zone of the magnetic cell, which is twice as large as the crystal's primitive cell and folds its bands.", "In our tests on oxides, the gap in r²SCAN with a U missed measured ones by 0.5 eV on average, and was about as often too wide as too narrow.", "r²SCAN+U can choose the wrong magnetic order, or give one to a crystal that really has none."], "structure": {"cell": {"a": 4.612, "c": 14.613}, "sites": [["Ge", "3a", 0, 0, 0], ["V", "3b", 0, 0, 0.5], ["B", "6c", 0, 0, 0.2596], ["O", "18f", 0.0223, 0.383, 0.4092]], "relaxed_in": "r²SCAN+U (U = 1 eV on V)", "before_relaxation": {"source": "a calculated one from the Open Quantum Materials Database", "space_group": "R-3", "cell": {"a": 4.633, "c": 14.575}, "sites": [["Ge", "3a", 0, 0, 0], ["V", "3b", 0, 0, 0.5], ["B", "6c", 0, 0, 0.2597], ["O", "18f", 0.0231, 0.3838, 0.4095]]}}, "values": {"formation_energy_eV_per_atom": -2.37, "energy_above_hull_meV_per_atom": 38, "band_gap_eV": 2.25, "gap_is_direct": false, "least_direct_gap_eV": 2.28, "density_g_per_cm3": 4.46, "volume_Å3_per_atom": 8.97, "magnetic_order": "antiferromagnetic", "kind_of_order_is_decided_in_this_method": true, "net_moment_μB_per_formula_unit": 0.0, "dimensions_of_bonding": 3, "is_polar": false, "nearest_neighbours_Å": {"B–O": 1.38, "Ge–O": 1.9, "V–O": 2.17}, "neighbours": {"Ge": "6 O at 1.90 Å [GeO₆ octahedron]", "V": "6 O at 2.17 Å [VO₆ octahedron, angles 87 to 93°]", "B": "3 O at 1.38 Å", "O": "1 B at 1.38 Å, 1 Ge at 1.90 Å (B–O–Ge 122°) and 1 V at 2.17 Å"}, "shortest_distances_of_other_pairs_Å": {"Ge–V": 3.61}, "lowest_mixture_of_other_formulas": [{"formula": "VBO3", "space_group": "R-3c", "share_of_atoms": 0.5, "formation_energy_eV_per_atom": -2.639, "structure_is_from": "the Materials Project"}, {"formula": "B2O3", "space_group": "P3_121", "share_of_atoms": 0.25, "formation_energy_eV_per_atom": -2.632, "structure_is_from": "the Materials Project"}, {"formula": "GeO2", "space_group": "P4_2/mnm", "share_of_atoms": 0.225, "formation_energy_eV_per_atom": -1.917, "structure_is_from": "the Materials Project"}, {"formula": "Ge", "share_of_atoms": 0.025}], "energy_above_that_mixture_meV_per_atom": 38}, "notes_on_the_results": {"notes": ["Through its 6 O, Ge shares corners with 6 V and 6 B. Through its 6 O, V shares corners with 6 Ge and 6 B. Through its 3 O, B shares corners with 3 Ge and 3 V.", "The formation energy is relative to diamond Ge, V's fitted energy, α-rhombohedral B and O₂'s fitted energy.", "Occupations of the d shells' natural orbitals, out of 1 for each spin, with U = 1 eV on V: V, majority 0.99 × 3, 0.13 × 2 and minority 0.11 × 2, 0.03, 0.02 × 2."]}, "run_times": {"relaxation_and_ground_state": ["The learned potential PET-OMat, first guess at the structure, which DFT may not use (10 atoms): 12 s on 4 vCPUs (AMD EPYC).", "r²SCAN+U single point, 6 runs: from 6 s (10 atoms, 100 k-points, light settings) to 14 s (10 atoms, 448 k-points, spin-polarised) on 4 vCPUs (AMD EPYC), summing to 49 s.", "r²SCAN+U single point, 3 runs (20 atoms, spin-polarised): from 6 s (64 k-points, light settings) to 16 s (224 k-points) on 16 vCPUs (AMD EPYC), summing to 30 s.", "r²SCAN+U relaxation (10 atoms, 100 k-points, spin-polarised, 6 steps): 13 s on 4 vCPUs (AMD EPYC).", "r²SCAN+U single point with band energies, 3 runs (20 atoms, 224 k-points, spin-polarised): from 20 s (bands at 30 k-points) to 29 s (bands at 201 k-points) on 16 vCPUs (AMD EPYC), summing to 71 s.", "Together these used 32 vCPU-minutes."]}}